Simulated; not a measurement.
{"formula": "Hf2Ni2P3", "space_group": "C2/m", "property": "optical response and colour of a metal", "method": {"name": "r²SCAN", "program": "dft", "known_error": "In our tests on 21 metals, its reflectance near 633 nm missed the measured one by 4 percentage points in the median, but by 19 to 28 in copper, TiN and AuAl₂, and in an earlier test by 38 in VN."}, "notes": ["The spectrum is that of independent particles, without local fields or spin–orbit coupling. The free electrons' damping isn't calculated, but taken as 0.1 eV. The transitions between bands are smeared by 0.1 eV, and their lifetimes, which would smooth peaks and dips, are left out.", "A reflectance is a flat surface's at normal incidence, and the colour is that of its mirror reflection in daylight. They and ε are means over polarisations. The film is free-standing and has that mean ε, and the sunlight is AM1.5G. The sphere is far smaller than the wavelength, and a value for a range is a mean over photon energy.", "The lowest plasmon is taken as the first energy at which ε₁ rises through zero with an ε₂ under 2, or under 5 if that zero is sharp. The strongest peak of energy loss can lie far higher. Over 8 eV ε₁ often grazes zero, so the plasmon can be many eV wide, and another zero could have counted. Its energy hasn't been tested against measurement."], "structure": {"cell": {"a": 13.324, "b": 3.621, "c": 10.246, "beta": 123.47}, "sites": [["Hf", "4i", 0.0999, 0, 0.4485], ["Hf", "4i", 0.2397, 0, 0.8473], ["Ni", "4i", 0.0904, 0, 0.1669], ["Ni", "4i", 0.4503, 0, 0.1862], ["P", "4i", 0.1086, 0, 0.9653], ["P", "4i", 0.3353, 0, 0.6823], ["P", "4i", 0.4048, 0, 0.3618]], "relaxed_in": "r²SCAN", "starting_structure": "a calculated one from the Alexandria database"}, "values": {"unscreened_plasma_energy_of_free_electrons_eV": 2.65, "least_unscreened_plasma_energy_over_polarisations_eV": 2.56, "polarisation_of_plasmon_and_onset": "none, as they are those of the mean ε", "lowest_plasmon_eV": 20.22, "interband_onset_eV": null, "reflectance_percent": {"450 nm": 44, "550 nm": 46, "633 nm": 48, "650 nm": 49}, "permittivity_at_633_nm": {"ε1": 2.6, "ε2": 16}, "interband_ε2": {"0.5 eV": 55, "0.75 eV": 43, "1 eV": 33, "1.25 eV": 29, "1.5 eV": 24, "2 eV": 16, "3 eV": 13, "5 eV": 9.8}, "colour_CIELAB": {"L*": 74, "a*": 1, "b*": 2, "C*": 3}, "sunlight_absorbed_by_an_opaque_piece_percent": 47, "daylight_through_a_10_nm_film_percent": 29, "width_of_hyperbolic_range_eV": 0.0, "absorption_of_a_small_sphere_in_water_um2_per_um3": {"400 to 700 nm": 15, "700 to 1350 nm": 5.5}, "mean_interband_ε2_from_800_to_2500_nm": 35}, "ground_state": {"method": "r²SCAN", "program": "dft", "energy_above_hull_meV_per_atom": 37, "magnetic_order": "none"}, "notes_on_the_results": {"notes": ["The free electrons' plasma energy is 2.65 eV (2.7 along b, 2.7 at 9° from c and 2.6 nearly perpendicular to the bc plane). The mean ε₁ first rises through zero at 0.63 eV, but with an ε₂ of 48 that is too damped to count as a plasmon. The lowest zero that is sharp, or has little loss, is the plasmon at 20.22 eV.", "The mean ε₂ of the transitions between bands is already over 1 at 0.3 eV, the lowest energy that is looked at, so no onset is given. A clear window, in which it stays under 1 just above the plasmon, is looked for only where the plasmon lies under 5 eV.", "At 633 nm, depending on the polarisation, the reflectance runs from 46 to 50%, a contrast of 4 points.", "The absorption of a small sphere of it in water has no strong, clear peak between 0.5 and 5 eV, but rises to 44 μm² per μm³ by 5 eV. The sphere's plasmon needs ε₁ near −3.5 and a small ε₂.", "From 0.50 eV to 1.12 eV, ε₁ is negative for one polarisation and positive for another, and that is the widest of several such stretches. But to count as hyperbolic it has to be larger in size than ε₂ in both, and no such range is 0.05 eV wide. Within that stretch it comes nearest at 0.63 eV, where ε is −16 + 56i at 53° from c and 10 + 35i at 20° from a."]}, "run_times": {"this_property": ["r²SCAN single point with independent-particle optics (14 atoms, 300 k-points, 208 bands, k·p interpolation between the k-points): 90 s on 16 vCPUs (AMD EPYC)."]}}